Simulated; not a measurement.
{"formula": "CaCu2F11", "space_group": "I4/mcm", "property": "electric field gradients and quadrupole couplings", "method": {"name": "r²SCAN", "program": "dft", "known_error": "In our tests on 74 crystals, none a known magnet or with a U, 83 quadrupole couplings lay typically 10% from the measured ones, but small ones can be far off, and in four salts with nearly degenerate d orbitals Fe's Mössbauer splittings were mostly 1.6 to 3 times too large."}, "notes": ["The gradients are for atoms at rest. Vzz is the tensor's principal value of largest size. A coupling is the size of eQVzz/h, for the isotope's tabulated quadrupole moment Q (Stone, IAEA, INDC(NDS)-0833, 2021). A site's number counts its element's sites in the structure's order.", "The gradients are those of the magnetic state, whose order, uneven filling of the orbitals or slight distortion can give a site a gradient or an asymmetry that the structure's symmetry forbids. Where it makes a site's atoms differ, the largest is given. An NQR line leaves out the hyperfine field of that order, which would split it.", "The remaining notes are on the crystal's structure and ground state.", "DFT overbinds the F₃⁻ ion. In our test of the free ion, F⁻ and F₂ bind by 1.03 eV in CCSD(T), but by 1.76 in r²SCAN and 1.24 in HSE06. So a crystal that holds it can seem more stable than it is, by about that difference for each ion. In our tests on three salts of Br₃⁻ and I₃⁻, which are measured from the solid halogens, r²SCAN and HSE06 differed by under 0.1 eV, against 0.6 to 0.7 for those of F₃⁻.", "r²SCAN can choose the wrong magnetic order, or give one to a crystal that really has none."], "caution": "The crystal's structure or ground state is in some doubt; see the notes after the results.", "structure": {"cell": {"a": 8.766, "c": 9.86}, "sites": [["Ca", "4a", 0, 0, 0.25], ["Cu", "8h", 0.2009, 0.7009, 0], ["F", "4d", 0, 0.5, 0], ["F", "8h", 0.3546, 0.8546, 0], ["F", "32m", 0.0939, 0.2072, 0.3744]], "relaxed_in": "r²SCAN", "starting_structure": "a calculated one from the Alexandria database"}, "values": {"sites": {"Ca": {"Vzz_1e21_V_per_m2": 0.91, "asymmetry": 0.0, "isotope": "43Ca", "quadrupole_coupling_size_MHz": 0.897, "highest_NQR_line_MHz": 0.192}, "Cu": {"Vzz_1e21_V_per_m2": -11.1, "asymmetry": 0.0, "Vzz_axis": "at right angles to c (towards a neighbouring F)", "isotope": "63Cu", "quadrupole_coupling_size_MHz": 58.9, "highest_NQR_line_MHz": 29.4}, "F1": {"Vzz_1e21_V_per_m2": 45.3, "asymmetry": 0.22}, "F2": {"Vzz_1e21_V_per_m2": 42.6, "asymmetry": 0.01}, "F3": {"Vzz_1e21_V_per_m2": 25.2, "asymmetry": 0.11}}}, "ground_state": {"method": "r²SCAN", "program": "dft", "energy_above_hull_meV_per_atom": 132, "magnetic_order": "antiferromagnetic"}, "notes_on_the_results": {"notes": ["Among the atoms of Cu, Vzz lies along 2 different directions.", "By Löwdin's projections, Cu's d orbitals hold 8.76 electrons, and dxy + dx²−y² − (dxz + dyz)/2 − dz² is −0.50, with z along the axis of Vzz. These counts move charge from anions to cations, so they compare only between sites with like neighbours, and to about 0.03 electron. A positive imbalance makes Vzz more positive, but uneven p orbitals, which aren't counted, often outweigh it.", "The remaining notes are on the crystal's structure and ground state.", "Without a U, the gap in r²SCAN of a compound with moments on an open d shell can be several times too narrow."]}, "run_times": {"this_property": ["r²SCAN single point with electric field gradients (28 atoms, 5×5×5 k-mesh, spin-polarised): 36 s on 16 vCPUs (AMD EPYC).", "r²SCAN single point (28 atoms, 5×5×5 k-mesh, spin-polarised): 43 s on 16 vCPUs (AMD EPYC).", "Together these used 21 vCPU-minutes."]}}